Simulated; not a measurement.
{"formula": "C12H26Br2N2O2", "space_group": "P-1", "property": "Bader charges", "method": {"name": "r²SCAN+rVV10, with Bader's analysis of the density", "program": "our DFT code", "known_error": "In our tests on over 100 crystals, our DFT code's and VASP's mean charges of an element differed by 0.01 e in the median, and by about 0.3 e at most, in perchlorates, where our DFT code's match a calculation with all the electrons."}, "notes": ["Sites are numbered by element in the order of the structure's list, and are given only where an element's atoms differ by 0.05 e or more.", "A Bader charge is not an oxidation state: in a salt it's usually smaller, and in an alloy it also counts how the atoms share the space.", "Our own script averages the atoms' charges, and gives any maximum of the density on a bond between two like atoms of a non-metal or metalloid to those atoms.", "The remaining notes are on the crystal's structure and ground state.", "In a crystal of molecules, the gap in r²SCAN+rVV10 was typically 35 to 45% narrower than by G₀W₀ in our tests."], "structure": {"cell": {"a": 5.937, "b": 7.132, "c": 10.068, "alpha": 105.3, "beta": 96.67, "gamma": 108.89}, "sites": [["C", "2i", 0.0139, 0.0318, 0.4344], ["C", "2i", 0.1356, 0.9102, 0.8438], ["C", "2i", 0.1158, 0.7599, 0.7004], ["C", "2i", 0.1815, 0.7924, 0.9462], ["C", "2i", 0.2935, 0.6375, 0.8702], ["C", "2i", 0.3118, 0.6718, 0.727], ["H", "2i", 0.0333, 0.1051, 0.6586], ["H", "2i", -0.0097, 0.2942, 0.0314], ["H", "2i", 0.0624, 0.3681, 0.3378], ["H", "2i", 0.027, 0.0512, 0.1491], ["H", "2i", 0.141, 0.7489, 0.4944], ["H", "2i", 0.1719, 0.4762, 0.8507], ["H", "2i", 0.1999, 0.1373, 0.4448], ["H", "2i", 0.2909, 0.0564, 0.8641], ["H", "2i", 0.2996, 0.9, 0.0471], ["H", "2i", 0.3318, 0.9722, 0.6163], ["H", "2i", 0.3951, 0.4347, 0.6337], ["H", "2i", 0.4705, 0.6588, 0.93], ["H", "2i", 0.4907, 0.7922, 0.7361], ["O", "2i", 0.2699, 0.4909, 0.612], ["N", "2i", 0.1545, 0.8595, 0.588], ["Br", "2i", 0.3594, 0.7216, 0.2933]], "relaxed_in": "r²SCAN+rVV10", "starting_structure": "a measured one from the Crystallography Open Database"}, "values": {"mean_charges_e": {"C": 0.19, "H": 0.15, "O": -1.19, "N": -1.12, "Br": -0.73}, "charges_of_unlike_sites_e": {"C1": 0.3, "C2": 0.0, "C3": 0.28, "C4": 0.01, "C5": 0.0, "C6": 0.55, "H1": 0.08, "H2": 0.02, "H3": 0.09, "H4": 0.02, "H5": 0.48, "H6": 0.03, "H7": 0.07, "H8": 0.02, "H9": 0.01, "H10": 0.46, "H11": 0.59, "H12": 0.02, "H13": 0.0}, "mean_basin_volumes_Å3": {"C": 7.7, "H": 5.8, "O": 16.2, "N": 9.8, "Br": 40.5}}, "ground_state": {"method": "r²SCAN+rVV10", "program": "our DFT code", "energy_above_hull_meV_per_atom": 114, "magnetic_order": "none"}, "run_times": {"this_property": ["Our DFT code, r²SCAN+rVV10 single point with Bader charges (44 atoms, 120 k-points): 28 s on 16 vCPUs (Intel Xeon)."]}}